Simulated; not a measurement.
{"series": "A radical breaks one of a surface atom's bonds (the etchant: X; the surface: Si₀.₅Ge₀.₅(100)-(2×1), with one X on each dimer atom; the site: atom 50, (*Si)₂GeX₂; the bond: to *Si (a back bond); the atom's end groups: X₂; the atom's bonds to the solid: 2; the atom that the radical attacks: the reacting one; the earlier steps: 1 × X₂)", "what_changes": "the halogen X", "about": "These values are gathered from the members' own records, and the series may have further members that aren't given here. A pair of members is compared in the methods that have both. The methods disagree on it if two put it in opposite orders, each by more than any stated margin, and it's otherwise too close to tell if one is within that margin. Signs are counted likewise. A percentage is null where the mean size is within the margin. Agreement between methods doesn't show that they're right.", "quantities": [{"quantity": "the reaction energy, in eV", "methods_and_checks": ["Plane-wave PAW DFT on slabs in the DFT code, with no zero-point terms. A learned potential proposed the structures, r²SCAN+rVV10 converged them, and any other method is a single point on those. For five abstractions of H from silanes and germane by H or Br atoms in the gas, whose measured activation energies are 0.03 to 0.22 eV, r²SCAN+rVV10 and HSE06-D3(BJ) gave no barrier, and CCSD(T) on r²SCAN+rVV10's paths was 67% too low, so all missed our mark. The highest step of one atom's removal didn't predict the measured activation energies of eight whole etches of Si and SiO₂, and missed our mark. Three of those, all by halogens or their atoms, had a stage for which no path to a stable product was found, and the other five were off by 0.8 eV on average (about 80%). RPBE has no dispersion term, so can put a state that dispersion binds, as it does a large adsorbed molecule, far too high. The methods' agreement is therefore also counted without it."], "members": [{"member": "F", "note": "Its own record lists a doubt. One of its states has partly filled levels, and so no true spin state.", "r²SCAN+rVV10": -3.07, "HSE06-D3(BJ)": -2.83, "rev-vdW-DF2": -3.2, "RPBE": -2.83}, {"member": "Cl", "note": "Its own record lists a doubt. One of its states has partly filled levels, and so no true spin state. Its layer is crowded, and the value includes that strain or its relief. It's to the lowest product found, which is at another bond or site than the path. The path's own is -2.05 eV in r²SCAN+rVV10.", "r²SCAN+rVV10": -2.26, "HSE06-D3(BJ)": -2.2, "rev-vdW-DF2": -2.11, "RPBE": -1.6}], "agreement": {"margin": 0.03, "all methods but RPBE": {"on_each_member's_sign": {"agree": 2, "disagree": 0}, "on_each_pair's_order": {"agree": 1, "disagree": 0}}, "all methods": {"on_each_member's_sign": {"agree": 2, "disagree": 0}, "on_each_pair's_order": {"agree": 1, "disagree": 0}}, "HSE06-D3(BJ) against r²SCAN+rVV10": {"on_each_member's_sign": {"agree": 2, "disagree": 0}, "on_each_pair's_order": {"agree": 1, "disagree": 0}, "mean_difference": 0.15, "mean_absolute_difference_as_percent_of_the_mean_size": 5.6, "mean_absolute_difference_in_changes_between_members_as_percent_of_their_mean_size": 22.2}, "rev-vdW-DF2 against r²SCAN+rVV10": {"on_each_member's_sign": {"agree": 2, "disagree": 0}, "on_each_pair's_order": {"agree": 1, "disagree": 0}, "mean_difference": 0.01, "mean_absolute_difference_as_percent_of_the_mean_size": 5.3, "mean_absolute_difference_in_changes_between_members_as_percent_of_their_mean_size": 34.6}, "RPBE against r²SCAN+rVV10": {"on_each_member's_sign": {"agree": 2, "disagree": 0}, "on_each_pair's_order": {"agree": 1, "disagree": 0}, "mean_difference": 0.45, "mean_absolute_difference_as_percent_of_the_mean_size": 16.9, "mean_absolute_difference_in_changes_between_members_as_percent_of_their_mean_size": 51.9}}}]}